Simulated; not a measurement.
{"formula": "MnAl2Te4", "space_group": "Pnma", "property": "relaxed structure and formation energy", "method": {"name": "r²SCAN+rVV10", "program": "our DFT code"}, "notes": ["A learned potential took the relaxation's first steps, and DFT finished it. No distortion of lower symmetry was looked for, except any that an order of spins or orbitals brings, so the crystal may be unstable against one.", "The values with spin–orbit coupling rest on a further run, with no atom moved and the spins started along c. All the others leave it out. In our tests on six compounds, our DFT code and VASP differed by 0.01 eV per atom on average in the coupling's effect on the formation energy.", "The hull is built from a list of measured and predicted phases of these elements, in the same method. Most of those were relaxed by a learned potential and then loosely by DFT, which in a few left the potential's cell as it was.", "In our tests the cohesive energies of 22 transition metals missed by 0.4 eV per atom on average, and a compound carries its elements' errors in proportion.", "A label such as Al1 counts that element's sites, in the structure's order.", "The formation energy is relative to antiferromagnetic δ-Mn (lower in r²SCAN+rVV10 than its usual form), fcc Al and trigonal Te.", "Without a U, the gap in r²SCAN+rVV10 of a compound with moments on an open d shell can be several times too narrow.", "r²SCAN+rVV10 can choose the wrong magnetic order, or give one to a crystal that really has none."], "caution": "Some of these results are doubtful; see the notes after them.", "structure": {"cell": {"a": 27.659, "b": 4.192, "c": 7.028}, "sites": [["Mn", "4c", 0.1917, 0.25, 0.154], ["Al", "4c", 0.3495, 0.25, 0.044], ["Al", "4c", 0.453, 0.25, 0.4266], ["Te", "4c", 0.0052, 0.25, 0.7533], ["Te", "4c", 0.1062, 0.25, 0.3949], ["Te", "4c", 0.2659, 0.25, 0.8758], ["Te", "4c", 0.3584, 0.25, 0.4191]], "relaxed_in": "r²SCAN+rVV10", "before_relaxation": {"source": "a guess, made by putting other elements into another crystal's structure, and relaxing or resizing it with learned potentials", "space_group": "Pnma", "cell": {"a": 27.815, "b": 4.251, "c": 7.079}, "sites": [["Mn", "4c", 0.192, 0.25, 0.1488], ["Al", "4c", 0.3489, 0.25, 0.0379], ["Al", "4c", 0.4529, 0.25, 0.4254], ["Te", "4c", 0.0057, 0.25, 0.7578], ["Te", "4c", 0.1074, 0.25, 0.3922], ["Te", "4c", 0.266, 0.25, 0.8669], ["Te", "4c", 0.3589, 0.25, 0.4124]]}}, "values": {"formation_energy_eV_per_atom": -0.528, "energy_above_hull_meV_per_atom": 21, "cohesive_energy_eV_per_atom": 3.52, "band_gap_eV": 0.86, "gap_is_direct": false, "least_direct_gap_eV": 0.99, "density_g_per_cm3": 5.05, "volume_Å3_per_atom": 29.11, "magnetic_order": "antiferromagnetic", "kind_of_order_is_decided_in_this_method": true, "net_moment_μB_per_formula_unit": 0.0, "formation_energy_with_spin_orbit_eV_per_atom": -0.518, "band_gap_with_spin_orbit_eV": 0.85, "dimensions_of_bonding": 3, "is_polar": false, "nearest_neighbours_Å": {"Al–Te": 2.6, "Mn–Te": 2.83}, "neighbours": {"Mn": "6 Te at 2.83 to 3.01 Å [MnTe₆ octahedron, angles 87 to 95°]", "Al1": "4 Te (1 at 2.60, 2 at 2.64 and 1 at 2.65 Å) [AlTe₄ tetrahedron, angles 103 to 122°]", "Al2": "4 Te (1 at 2.62, 1 at 2.67 and 2 at 2.69 Å) [AlTe₄ tetrahedron, angles 99 to 124°]", "Te1": "3 Al (1 at 2.67 and 2 at 2.69 Å)", "Te2": "2 Al at 2.64 Å and 1 Mn at 2.91 Å", "Te3": "1 Al at 2.60 Å and 3 Mn (1 at 2.83 and 2 at 2.86 Å)", "Te4": "2 Al at 2.62 and 2.65 Å (96° apart) and 2 Mn at 3.01 Å"}, "shortest_distances_of_other_pairs_Å": {"Al–Al": 3.5, "Mn–Al": 3.63}, "lowest_mixture_of_other_formulas": [{"formula": "Al2Te3", "space_group": "P2_1/c", "share_of_atoms": 0.714, "formation_energy_eV_per_atom": -0.526, "structure_is_from": "the Materials Project"}, {"formula": "MnTe", "space_group": "P4/nmm", "share_of_atoms": 0.286, "formation_energy_eV_per_atom": -0.568, "structure_is_from": "our own calculations"}], "energy_above_that_mixture_meV_per_atom": 10}, "notes_on_the_results": {"notes": ["Through its 6 Te, Mn shares edges with 2 Mn and 2 Al, and corners with 4 Mn (Mn–Te–Mn 132°) and 5 Al. Through its 4 Te, Al1 shares edges with 2 Mn, and corners with 3 Mn and 3 Al (Al–Te–Al 96 to 105°). Through its 4 Te, Al2 shares edges with 2 Al, and corners with 2 Mn and 3 Al (Al–Te–Al 96 to 103°).", "The crystal lies 21 meV per atom above another structure of this formula, one built by analogy with a form of MnIn₂Te₄, in space group I-4. That structure has a formation energy of −0.549 eV per atom and 31.5 Å³ per atom, and is listed with 7 atoms in its primitive cell. On its own mesh of k-points, that structure's gap is 1.4 eV in r²SCAN+rVV10 (a full calculation may find another magnetic order, and a gap that differs by about 1 eV).", "The MnTe in the mixture lies 12 meV per atom below its usual form, which is in space group P6_3/mmc (COD 1537607).", "Another structure of this formula, one from the Materials Project in space group I-42m, lies 10 meV per atom below the crystal.", "The relaxed crystal is itself among the listed phases, one built by analogy.", "The band gap is indirect, from Γ to the zone-boundary point k = (0, 0, 0.5). The least direct gap lies at Γ. Here k is in the reciprocal axes of the conventional cell."], "on_the_method": {"known_error": "On compounds with a large volume per atom in our tests, it missed measured formation enthalpies by 0.06 eV per atom and volumes by 1.7% on average. Its competing phases and elements may have used any of our builds. Put on one zero, their energies agreed within 0.13 meV per atom in nine of ten, but about one magnetic run in fifty ended in another state."}}, "run_times": {"relaxation_and_ground_state": ["The learned potential PET-OMat, first guess at the structure, which DFT may not use (28 atoms): 9 s on 4 vCPUs (Intel Xeon).", "Our DFT code, r²SCAN+rVV10 single point, 15 runs (spin-polarised): from 11 s (28 atoms, 18 k-points, light settings) to 60 s (28 atoms, 96 k-points) on 16 vCPUs, summing to 7.2 min.", "Our DFT code, r²SCAN+rVV10 relaxation, 2 runs (28 atoms, 24 k-points, spin-polarised, 5 steps): 21 to 97 s each on 16 vCPUs.", "Our DFT code, r²SCAN+rVV10 single point with band energies, 3 runs (28 atoms, spin-polarised): from 45 s (48 k-points, bands at 22 k-points) to 3.4 min (48 k-points, bands at 68 k-points) on 16 vCPUs, summing to 5.1 min.", "Our DFT code, r²SCAN+rVV10+SOC single point with band energies (28 atoms, 18 k-points, bands at 12 k-points): 52 s on 16 vCPUs (AMD EPYC).", "Together these used 4.0 vCPU-hours."]}}